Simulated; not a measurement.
{"title": "Diffusion of Be through RuTi, by Ti vacancies", "series": ["Be in intermetallic compounds, on a host atom's site", "Guests in RuTi, on the Ti site"], "method": "Plane-wave PAW DFT in our DFT code, in a neutral periodic cell of the ideal crystal, of fixed size, at 0 K, with no zero-point energy or spin–orbit coupling. The learned potential PET-OMat-S 1.0 proposed starting structures, and gives none of the values. r²SCAN relaxed them with quicker settings: a 2×2×2 k-mesh, a smearing of 0.2 eV, coarser grids, larger cores for a host's late metals, and plane waves that fade out around 390 eV. r²SCAN's energies are single points at those structures, on a 5×5×5 mesh (interpolated from a coarser one) with that cutoff at 450 eV and a search for lower electronic and magnetic states, and are extrapolated from a smearing of 0.1 eV to none. PBEsol, RPBE and optB86b-vdW gave single points on the coarse mesh, with spin only where r²SCAN has moments and with those structures stretched to each one's own lattice, and take r²SCAN's correction for the mesh.", "search": "The potential found 16 forms and tried 66 paths between them. r²SCAN then made 15 relaxations, screened the saddles that could matter by single points, and made 2 climbing-image elastic bands, from bent starts. No saddle's vibrations were calculated. The search allows one vacancy, within 5.6 Å of the guest, and at most one host atom on a wrong site, so it leaves out clusters of vacancies. This is diffusion through the perfect lattice, while in a real film grain boundaries are often much faster.", "definitions": "The migration barrier is the highest saddle of the lowest path found on which the guest can travel without end, over the defect's lowest form. The pair has to travel as a whole, so the vacancy must also get round the guest, or leave it and come back. A binding energy is positive where the two attract. The activation energies are the highest saddle over the lone guest on its site, with and without the cost of making the vacancy, and hold at low temperature while few guests are paired. But where a vacancy costs less than the binding energy, most guests on these sites are paired in equilibrium, so the one with equilibrium vacancies counts from the pair, and equals the migration barrier. Clusters aren't allowed for. A guest that prefers another sort of site has to pay that difference too. A removed host atom goes to a reservoir at either of two limits. Each is where the host meets that pure element (hexagonal close-packed Ru; hexagonal close-packed Ti) or, if that comes first, where the other element's vacancies cost nothing. Each method has its own limits, which are named as in r²SCAN. These are outer bounds, which ignore antisites, the host's other compounds and any that the guest would form. A relaxation volume is by how much the defect would swell a free crystal, and directions are on the conventional cell's three axes.", "known_errors": "Against measurements, the main method's activation energies with equilibrium vacancies, taken at a pure element's chemical potential or midway between the two and not at these records' narrower limits, were 51% off on average (2.25 eV, and at worst 101% too high, for Mo in MoSi₂) for 10 cases in TiC, ZrC, NbC, NiAl, MoSi₂, TiSi₂, CoSi₂ and TiN, and 9 were too high. That misses our mark for the values. The other functionals erred alike. The cell's size and the search's limits explain a part. The rest, which wasn't tested, is probably that real samples are off stoichiometry, and diffuse by clusters of defects or along boundaries. So diffusion in a real film may be many decades faster. The barrier wasn't checked apart from the other terms. In tests, a final mesh 1.6 times as dense moved 9 barriers by 0.01 eV on average (0.4% of their size, and 0.03 eV at most), and 21 vacancies' formation energies by 0.03 eV on average (1.4% of their size, and 0.13 eV at most). Cells of twice the size moved 14 barriers by 0.09 eV on average (3.0% of their size, and 0.39 eV at most), and 12 vacancies' formation energies by 0.07 eV on average (2.3% of their size, and 0.29 eV at most). VASP in our DFT code's place moved 7 barriers by 0.01 eV on average (0.3% of their size, and 0.02 eV at most), and 4 vacancies' formation energies by 0.01 eV on average (0.3% of their size, and 0.02 eV at most). The search can miss a lower path or form. Of 53 routes that a test searched again, twice as hard and with other potentials, 4 ended with a saddle or a resting form over 0.1 eV lower, and 2 with one that much higher, by up to 23% of the barrier. Binding energies are less sure in proportion. The denser mesh moved 7 of them by 0.03 eV on average (9% of their size, and 0.06 eV at most), and the larger cells moved 10 by 0.04 eV (10%, and 0.14 eV at most).", "doubts": ["Some of these results are doubtful; see the notes after them."], "host": {"name": "RuTi", "structure": "CsCl type", "space_group": "Pm-3m (221)", "r²SCAN lattice constants, Å": [3.066, 3.066, 3.066], "r²SCAN bulk modulus, GPa": 229, "supercell": "108 sites, at least 13.01 Å from their images", "formation energy, eV per atom": {"r²SCAN": -0.85, "PBEsol": -0.75, "RPBE": -0.74, "optB86b-vdW": -0.76}, "r²SCAN mean Bader charges, e": {"Ru": -1.45, "Ti": 1.45}, "r²SCAN chemical potentials, in eV from the pure elements'": {"Ru-rich": {"Ru": 0.0, "Ti": -1.7}, "Ti-rich": {"Ru": -1.7, "Ti": 0.0}}}, "values": {"migration barrier, eV": {"r²SCAN": 2.74, "PBEsol": 2.75, "RPBE": 2.53, "optB86b-vdW": 2.68}, "vacancy's formation energy, eV": {"against pure Ti": {"r²SCAN": 3.86, "PBEsol": 3.66, "RPBE": 3.38, "optB86b-vdW": 3.44}, "Ru-rich": {"r²SCAN": 2.16, "PBEsol": 2.15, "RPBE": 1.9, "optB86b-vdW": 1.91}, "Ti-rich": {"r²SCAN": 3.86, "PBEsol": 3.66, "RPBE": 3.38, "optB86b-vdW": 3.44}}, "activation energy with equilibrium vacancies, eV": {"Ru-rich": {"r²SCAN": 5.18, "PBEsol": 5.29, "RPBE": 4.73, "optB86b-vdW": 4.97}, "Ti-rich": {"r²SCAN": 6.87, "PBEsol": 6.8, "RPBE": 6.22, "optB86b-vdW": 6.5}}, "binding energy of the lowest pair, eV": {"r²SCAN": -0.27, "PBEsol": -0.39, "RPBE": -0.3, "optB86b-vdW": -0.37}, "activation energy at a fixed concentration of vacancies, eV": {"r²SCAN": 3.02, "PBEsol": 3.14, "RPBE": 2.83, "optB86b-vdW": 3.06}, "r²SCAN binding energy of a pair 5.31 Å apart, eV": -0.28, "the path's highest hop that moves the guest": {"in which": "the guest moves 3.09 Å", "its top over the lowest pair, eV": {"r²SCAN": 1.34, "PBEsol": 1.42, "RPBE": 1.25, "optB86b-vdW": 1.31}}, "directions": "That barrier is for travel in all three dimensions.", "agreement": "r²SCAN, PBEsol, RPBE and optB86b-vdW put the migration barrier from 2.53 to 2.75 eV, a spread of 8% of r²SCAN's value."}, "rates": {"about": "Each is log₁₀ of a rate in s⁻¹, as ν exp(−E/kT) with that functional's energy. ν is 5.8 THz, the frequency in a sine-shaped well of the limiting hop's r²SCAN height, length and mass. That leaves out the entropy and the number of equivalent hops, which can add two or more decades, and an error of 0.1 eV is 0.75 decades at 400 °C.", "one pair's passages over the highest saddle": {"100 °C": {"r²SCAN": -24.3, "PBEsol": -24.4, "RPBE": -21.4, "optB86b-vdW": -23.5}, "400 °C": {"r²SCAN": -7.8, "PBEsol": -7.8, "RPBE": -6.2, "optB86b-vdW": -7.3}, "800 °C": {"r²SCAN": -0.1, "PBEsol": -0.2, "RPBE": 0.9, "optB86b-vdW": 0.2}}}, "the lowest form, in r²SCAN": {"form": "The guest is on a site of Ti, 0.0 Å from its centre. Empty site: Ti (4.3 Å from the guest).", "guest's nearest atoms' distances, Å": {"Ru": [2.64, 2.64, 2.65, 2.65, 2.65, 2.65, 2.65, 2.65], "Ti": [2.97, 2.97, 2.98, 2.98, 2.99, 2.99]}, "guest's Bader charge, e": 1.29, "guest's Bader volume, Å³": 3.9, "guest's moment, μB": 0.0, "relaxation volume, Å³": -12.2, "atoms around the guest (x y z from it, Å)": "Ru 1.51 1.54 1.51; Ru 1.51 -1.55 1.51; Ru 1.53 1.53 -1.53; Ru 1.53 -1.53 -1.53; Ru -1.53 1.53 -1.53; Ru -1.54 1.53 1.53; Ru -1.53 -1.53 -1.53; Ru -1.54 -1.53 1.53; Ti 0.01 2.97 0.01; Ti 0.01 -2.97 0.01; Ti 2.98 0.00 0.09; Ti 0.09 0.00 2.98; Ti -2.99 0.00 0.00; Ti 0.00 0.00 -2.99"}, "the highest saddle, in r²SCAN": {"on a hop in which": "an atom of Ti moves 2.86 Å", "that atom's nearest atoms' distances, Å": {"Ru": [2.34, 2.34, 2.38, 2.38]}, "guest's nearest atoms' distances, Å": {"Ru": [2.62, 2.62, 2.65, 2.65, 2.65, 2.65, 2.66, 2.67], "Ti": [2.93, 2.95, 3.01, 3.01, 3.02]}, "guest's Bader charge, e": 1.27, "guest's Bader volume, Å³": 4.0, "guest's moment, μB": 0.0, "relaxation volume, Å³": -6.7, "atoms around the guest (x y z from it, Å)": "Ru -1.51 1.52 -1.50; Ru -1.51 -1.52 -1.50; Ru -1.49 -1.54 1.56; Ru -1.50 1.54 1.56; Ru 1.56 -1.52 -1.51; Ru 1.56 1.53 -1.51; Ru 1.53 -1.64 1.43; Ru 1.53 1.64 1.43; Ti -2.93 0.00 0.06; Ti 0.02 0.00 -2.95; Ti 0.00 3.01 0.02; Ti 0.00 -3.01 0.02; Ti 3.02 0.00 0.10; Ti 1.54 -0.01 3.10"}, "path": {"about": "Energies here are r²SCAN's with the quicker settings, over form A, which is the lowest with the final ones. These hops can be repeated without end, and each round advances the guest by 2.17 Å along [1 0 -1] on average.", "forms": {"A": {"energy, eV": 0.0, "form": "The guest is on a site of Ti, 0.0 Å from its centre. Empty site: Ti (4.3 Å from the guest)."}, "B": {"energy, eV": 0.19, "form": "The guest is on a site of Ti, 0.01 Å from its centre. Empty site: Ti (3.1 Å from the guest)."}}, "hops": [{"from": "A", "to": "B", "in which": "an atom of Ti moves 2.86 Å", "top, eV": 2.72}, {"from": "B", "to": "B", "in which": "the guest moves 3.09 Å", "top, eV": 1.31}, {"from": "B", "to": "A", "in which": "an atom of Ti moves 2.86 Å", "top, eV": 2.72}]}, "notes_on_the_results": {"doubts": ["In r²SCAN the guest and a vacancy on the Ti sites still repel by 0.28 eV when 5.31 Å apart. If that comes from the cell's size, that site's solution, binding and activation energies are off by up to as much.", "A host atom's hop limits the path, and atoms can take wrong sites well under its top. Cycles with two host atoms on wrong sites weren't tried, so the barrier is an upper bound."]}, "run_times": ["r²SCAN relaxation of the perfect supercell, in our DFT code (108 atoms): 68 s on 16 vCPUs (AMD EPYC).", "r²SCAN single points at the full cutoff, on the fine mesh with a search for lower electronic states, and on the coarse mesh, in our DFT code, 2 runs (107 to 108 atoms): 961 to 984 s each on 16 vCPUs (AMD EPYC).", "single points in PBEsol, RPBE, optB86b-vdW, in our DFT code, 2 runs (107 to 108 atoms): 192 to 217 s each on 8 vCPUs (AMD EPYC).", "relaxations of a reference crystal or molecule in each functional, in our DFT code, 8 runs (2 atoms): 6 to 18 s each on 8 vCPUs (AMD EPYC, Intel Xeon).", "a search for forms and paths with the learned potential PET-OMat-S 1.0, which only proposes structures (107 atoms): 913 s on 8 vCPUs (AMD EPYC).", "a stretch of the search for the lowest path, which is many r²SCAN relaxations and elastic bands, in our DFT code (107 atoms): 76 s on one H100.", "r²SCAN single points at the full cutoff, on the fine mesh with a search for lower electronic states, and on the coarse mesh, in our DFT code, 5 runs (107 to 108 atoms): 39 to 50 s each on one H100.", "single points in PBEsol, RPBE, optB86b-vdW, in our DFT code, 2 runs (107 to 108 atoms): 12 to 26 s each on one H100.", "a search for single sites' forms with the learned potential PET-OMat-S 1.0, which only proposes structures, 2 runs (107 to 108 atoms): 45 to 243 s each on 4 vCPUs (AMD EPYC).", "r²SCAN relaxations of one site, in our DFT code, 2 runs (107 to 108 atoms): 94 to 157 s each on 8 vCPUs (AMD EPYC, AMD EPYC 9755)."]}